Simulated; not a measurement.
{"step": "CN* → C* + N*", "face": "Ti₅Si₃(0001)", "about": "Part of a network of reactions for the thermal atomic layer deposition of Ti5Si3 on itself. The slab was cut from the crystal at rev-vdW-DF2's lattice (a = 7.444, c = 5.105 Å), and is 7.7 Å thick, with its lowest 53% of atoms held and Si and Ti outermost. In rev-vdW-DF2 it had the lowest surface energy of 13 endings of 3 low-index faces that aren't polar, each in its smallest cell, at chemical potentials midway between those of the film's equilibria with its two neighbouring solids. It's a magnet in rev-vdW-DF2, with up to 0.3 μB on an atom, and the learned potentials that proposed its structures take no spin. In rev-vdW-DF2's tests of this slab with Cl, CO and an adatom, a finer k-mesh than the energies' moved an energy of adsorption by up to 0.005 eV (0.2%), and more held layers by 0.08 eV (3.8%), where the percentages are of those energies' mean size. The moments lie in the slab's held underside, and the calculated crystal has none. They vary by a few μB a cell with the method and the k-mesh, at little cost in energy. r²SCAN+rVV10 would make the clean slab a stronger magnet, and 10 meV an atom lower than without spin, but that state isn't used.", "method": "Plane-wave PAW DFT in our DFT code. rev-vdW-DF2 made the structures and vibrations, from starts that learned potentials proposed, and r²SCAN+rVV10, optB88-vdW and RPBE are single points on those structures. optB88-vdW is close kin to rev-vdW-DF2, so their agreement shows little, and RPBE has no dispersion, so it binds large fragments too weakly. A star marks what is adsorbed. Each fragment is alone in its cell on a clean face, where a film that grows is crowded and rough. Energies are electronic, with no zero-point energy unless they say so. The slab is Ti54Si36, with its lowest 48 atoms held, in a cell of 1.44 nm² by 22.5 Å, with a dipole correction. Its k-mesh is 2×2 shifted for structures and 3×3 shifted for energies, which are extrapolated from a Gaussian smearing of 0.2 eV. Each energy had a search for lower electronic states. rev-vdW-DF2's also tested for a magnet, and the other methods have spin only where it found one. Wavenumbers are with the slab held still, so by the reduced mass the stretch of a bond to one of its atoms is too low, by up to about half where that atom is much the lighter. Reactants and products are each at their lowest found, and apart, from runs that aren't among those timed here. Atoms count as bonded within 1.22 times the sum of their covalent radii plus 0.1 Å, and hollows of different stacking aren't told apart.", "search": "The learned potential PET-MAD began 18 scans and 40 guesses with the bonds half made, and refined the lowest, which it also tried at 24 other places. Another learned potential climbed from 32 copies of the lowest tops. DFT tried 3 of the lowest paths, and a lower one may exist. Moves between sites and conformers are taken to be faster than the step. One calculator jumped between all these structures, which is the likely cause of any warning on its trajectory's energy.", "known_errors": ["Against 15 barriers of small molecules on Ru, Rh, Ir and NiAl, derived from measurements (three are those of functionals that match molecular beams, one of them RPBE), the mean absolute error was 0.41 eV (46% of the mean size) in rev-vdW-DF2, 0.50 (55%) in r²SCAN+rVV10, 0.35 (39%) in optB88-vdW and 0.16 (18%) in RPBE. On average rev-vdW-DF2 put the 7 from the gas 0.56 eV (77%) too low, the 5 splittings on the surface 0.29 eV (31%) too low and the 3 recombinations 0.28 eV (22%) too high. In rev-vdW-DF2, 29 differences between them of over 0.2 eV (0.87 on average) were 58% off, and 86% had the right sign. So rev-vdW-DF2 missed our pass mark (0.2 eV and 25%, with differences under 50% off and 85% right in sign). RPBE met it. Trends between faces are barely tested. No measured case had a halogen, a precursor or a large ligand, or was on Mo or a silicide.", "A random 162 steps were searched again on PET-MAD alone, about three times as hard and from another seed. In rev-vdW-DF2 its top was over 0.1 eV lower (about 14% of a typical barrier) in 24, and that much higher in 11. Only 10 of the lower ones were converged saddles that lead to the products, and those were at most 0.5 eV lower.", "As a test of the program alone, VASP made r²SCAN+rVV10 single points on the same structures for 1099 steps of smaller fragments without spin. Its barriers differed from our DFT code's by a mean 0.004 eV (0.6% of their mean size), and by at most 0.03."], "outcome": "The top is a saddle that was converged on DFT's forces, with a negative curvature along its mode. DFT relaxations from its two sides gave the structures before and after it. Those could stop at 0.05 eV/Å, so either may be a shelf and no true minimum.", "top_above_the_reactants_eV": {"rev-vdW-DF2": 1.56, "r²SCAN+rVV10": 1.64, "optB88-vdW": 1.54, "RPBE": 1.6, "range": "0.10 eV, 6% of their mean size (0.10 eV without RPBE)"}, "reaction_energy_eV": {"rev-vdW-DF2": -5.17, "r²SCAN+rVV10": -5.32, "optB88-vdW": -5.2, "RPBE": -4.55, "range": "0.77 eV, 15% of their mean size (0.15 eV without RPBE)", "signs": "agree"}, "rates": {"about": "By transition-state theory, at kT/h over the highest in free energy of the top and the two sides, with no tunnelling, diffusion or count of equivalent paths. Where two fragments meet, a constant is per site, and is to be multiplied by both coverages. The adsorbate's atoms vibrate harmonically on a rigid slab, with imaginary modes and those under 50 cm⁻¹ raised to that, which understates the entropy of what is loosely bound.", "°C": [200, 300, 400], "forward": {"rev-vdW-DF2_zero_point_change_to_the_top_eV": -0.06, "rev-vdW-DF2_prefactor_over_the_top_at_300_°C_per_s": "8.7e+12", "log10_rate_constant_per_s": {"rev-vdW-DF2": [-3.1, -0.2, 1.8], "r²SCAN+rVV10": [-3.9, -1.0, 1.2], "optB88-vdW": [-2.8, 0.0, 1.9], "RPBE": [-3.5, -0.6, 1.4], "range": [1.1, 1.0, 0.7], "range_without_RPBE": [1.1, 1.0, 0.7]}}, "backward": {"rev-vdW-DF2_zero_point_change_to_the_top_eV": -0.05, "rev-vdW-DF2_prefactor_over_the_top_at_300_°C_per_s": "1.2e+13", "log10_rate_constant_per_s": {"rev-vdW-DF2": [-58.1, -45.7, -36.9], "r²SCAN+rVV10": [-60.6, -47.7, -38.6], "optB88-vdW": [-58.3, -45.8, -37.0], "RPBE": [-52.0, -40.6, -32.6], "range": [8.6, 7.1, 6.0], "range_without_RPBE": [2.5, 2.0, 1.7]}}}, "in_rev-vdW-DF2": {"apart": {"CN*": "C to 1 Si and 2 Ti; N to 3 Ti", "C*": "C to 6 Ti", "N*": "N to 6 Ti"}, "along_the_path": {"before": {"eV_against_the_top_on_the_structures_mesh": -1.39, "parting_C1–N2_Å": 1.26, "bonded": "C to 3 Ti; N to 2 Ti"}, "top": {"eV_against_the_top_on_the_structures_mesh": 0.0, "parting_C1–N2_Å": 1.93, "bonded": "C to 1 Si and 3 Ti; N to 1 Si and 2 Ti"}, "after": {"eV_against_the_top_on_the_structures_mesh": -4.15, "parting_C1–N2_Å": 2.81, "bonded": "C to 6 Ti; N to 1 Si and 2 Ti"}}, "at_the_top": {"bonds_to_the_slab_Å": {"C1–Ti(s)": [1.94, 2.03, 2.3], "C1–Si(s)": [1.98], "N2–Si(s)": [1.92], "N2–Ti(s)": [1.92, 1.96]}, "bader_charge_e": -2.76, "bader_charges_e": {"C1": -1.39, "N2": -1.36}, "work_function_eV": {"clean": 4.54, "with_it": 4.72}, "d_band_centre_of_the_bonded_atoms_when_clean_eV": 0.95, "moment_of_the_cell_μB": {"clean": 2.07, "with_it": 1.91}, "largest_move_of_a_slab_atom_Å": 0.48, "wavenumbers_cm-1": "354i 339 407 455 506 642", "structure_Å": "C1 0.00 0.00 0.57; N2 -0.51 1.81 1.00; Ti(s) -0.81 -1.60 -0.17; Ti(s) -1.89 1.11 -0.13; Ti(s) 1.08 1.57 -0.12; Si(s) 1.69 -0.92 0.09; Si(s) -0.65 3.39 -0.08"}}, "doubts": ["Some of these results are doubtful; see the notes after them."], "notes_on_the_results": {"doubts": ["CN* has no spin in r²SCAN+rVV10, which would make the slab a stronger magnet. Its energy includes rev-vdW-DF2's change with spin less the clean slab's, of 0.00 eV.", "CN* had the program's warning on its electronic state: unconfirmed state.", "C* has no spin in r²SCAN+rVV10, which would make the slab a stronger magnet. Its energy includes rev-vdW-DF2's change with spin less the clean slab's, of 0.00 eV.", "C* had the program's warning on its electronic state: unconfirmed state.", "C* has an atom of C sunk below the slab's outer ones, and lies 2.29 eV in rev-vdW-DF2 under its lowest pose without that. Sites under a face weren't sought, so another face's or fragment's may have been missed.", "N* has no spin in r²SCAN+rVV10, which would make the slab a stronger magnet. Its energy includes rev-vdW-DF2's change with spin less the clean slab's, of -0.01 eV.", "N* had the program's warning on its electronic state: unconfirmed state.", "N* has an atom of N sunk below the slab's outer ones, and lies 1.59 eV in rev-vdW-DF2 under its lowest pose without that. Sites under a face weren't sought, so another face's or fragment's may have been missed.", "The top has no spin in r²SCAN+rVV10, which would make the slab a stronger magnet. Its energy includes rev-vdW-DF2's change with spin less the clean slab's, of -0.01 eV.", "The top had the program's warning on its electronic state: unconfirmed state."]}, "run_times": ["a search for a fragment's poses with the learned potential PET-MAD (92 atoms): 219 s on 16 vCPUs (AMD EPYC).", "a search for a step's saddles with the learned potential PET-MAD (92 atoms): 1,003 s on 16 vCPUs (Intel Xeon).", "rev-vdW-DF2 search for a saddle and its ends in our DFT code, with the learned potential PET-MAD choosing the steps, 2 runs (92 atoms): 3,408 to 4,433 s each on 16 vCPUs (Intel Xeon).", "rev-vdW-DF2 relaxation of a slab in our DFT code (90 atoms): 360 s on 16 vCPUs (AMD EPYC).", "rev-vdW-DF2 single point on a slab in our DFT code, with a search for lower electronic states, 5 runs (90 to 92 atoms): 161 to 2,087 s each on 16 vCPUs (AMD EPYC, Intel Xeon).", "r²SCAN+rVV10 single point on a slab in our DFT code, with a search for lower electronic states, 2 runs (90 to 92 atoms): 187 to 339 s each on 16 vCPUs (AMD EPYC, Intel Xeon).", "optB88-vdW single point on a slab in our DFT code, with a search for lower electronic states, 2 runs (90 to 92 atoms): 1,068 to 1,603 s each on 16 vCPUs (AMD EPYC, Intel Xeon).", "RPBE single point on a slab in our DFT code, with a search for lower electronic states, 2 runs (90 to 92 atoms): 799 to 1,458 s each on 16 vCPUs (AMD EPYC).", "searches for saddles and their ends with a learned potential, and not DFT (92 atoms): 22 s on one shared H100.", "rev-vdW-DF2 force constants of an adsorbate by finite differences in our DFT code (92 atoms): 1,340 s on 16 vCPUs (Intel Xeon)."]}